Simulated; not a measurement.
{"material": "amorphous Ta₀.₉Al₀.₁O₂.₄ on Si", "family": "amorphous insulators on silicon, germanium and other cubic channels", "design": {"channel": "Si", "host": "Ta", "guest": "Al", "share": 0.1, "nitrogen": 0}, "what": "one periodic stack of amorphous Ta₀.₉Al₀.₁O₂.₄ and Si(001), with two interfaces", "formula": "Al3Ta29O93Si88", "method": "A stack is periodic, with two abrupt interfaces on Si(001), and has no native oxide, interlayer, hydrogen or fixed charge. The insulator has just enough extra anions to take the electrons of the faces' cut bonds. The insulator was melted and quenched between the faces by the learned potential PET-MAD, with every mass set to 25 u, under restraints that keep the channel whole, its back bonds free of anions, the anions apart and the film unpolarised. Then r²SCAN relaxed it for up to about eight steps at one k-point, with the channel's inner planes held, and lined up the two sides by the potentials at their atoms. The insulator's edges are medians over 6 cells of the glass alone, which PET-MAD quenched and r²SCAN relaxed. They are from PBE0 with 1/ε∞ of exact exchange, in one snapshot of PET-MAD's zero-point and 300 K vibrations. The channel's edges are HSE06's at r²SCAN's lattice, with the valence edge raised as spin–orbit coupling raises r²SCAN's. The code is our DFT code, but for the channel's lattice and spin–orbit shift and the glass's ε∞, which are VASP's.", "check_against_measurements": {"summary": "This method failed its check, against internal photoemission from one group on 12 channels and photoemission from seven groups on silicon. Between channels, a change in the insulator's conduction edge over the channel's valence edge was 0.68 eV off (root mean square), where 0.5 was allowed and predicting no change gives 0.70. A change of insulator was 0.69 eV off for electrons, against 0.64, and 0.87 for holes, against 0.92. Without silica, both were about twice as far off as predicting no change. Against internal photoemission, the conduction edges of insulators other than silica lay 0.5 eV too low on silicon, on average, and 0.5 eV too high on germanium. Barriers for holes were 0.7 eV too high on average, and Al₂O₃'s and HfO₂'s on silicon 0.9 to 2.3 eV too high. Nine of the alloy channels weren't compared, SiGe among them. The channel's gap, which the barrier for electrons subtracts, is unchecked, as are the density, the permittivity and the bonds.", "properties": {}}, "caveats": ["The potential feels no long-range field, and it sets where the ions near the interface end up, and so the interface's dipole. Melting eight pairs again in r²SCAN moved their mean barriers by up to 0.7 eV, and the standard errors leave that out.", "A stack has a gap if r²SCAN gives it over 0.3 eV at its one k-point. The others are averaged in, and the mean is unsound if they are the majority.", "By our own rule, a cell is partly crystallised if its cations' strongest Bragg peak is over half a perfect crystal's. Glassy ones have 0.15 to 0.4 of it, and some lie between.", "The hybrid's gaps of these glasses can miss those of real films by about 2 eV either way. Silica's is 9.9 eV against a measured 8.9 (Afanas'ev and Stesmans, 2000)."], "against_photoemission": "This very pair wasn't compared. In the check's Ta₂O₅ on Si, the barrier for holes is 0.53 eV above one group's measured value. This design may miss by another amount.", "this_stack": {"electron_barrier_ev": 0.082, "hole_barrier_ev": 4.549, "r2scan_gap_at_one_k_point_ev": 0.148}, "mean_of_all_stacks": {"electron_barrier_ev": 0.734, "hole_barrier_ev": 3.897, "percent_with_a_gap": 90.0}, "partly_crystallised": false, "strongest_bragg_peak_of_the_cations": 0.336, "mean_atom_of_the_channel_faces": {"bonds_to_insulator_anions": 2.062, "bonds_to_insulator_cations": 0.0, "bonds_along_the_face": 0.0, "share_with_under_four_bonds": 0.0}, "largest_force_left_ev_angstrom": 0.125, "quench_ps": 13.8, "structure_from_learned_potential": {"lattice_angstrom": [[10.88, 0.0, 0.0], [0.0, 10.88, 0.0], [0.0, 0.0, 31.945]], "sites_fractional": [["Si", 0.0134, 0.0311, 0.4245], ["Si", 0.2082, 0.2407, 0.42], ["Si", 0.0062, 0.509, 0.4258], ["Si", 0.209, 0.7239, 0.4331], ["Si", 0.5266, 0.033, 0.426], ["Si", 0.7325, 0.248, 0.4286], ["Si", 0.5158, 0.5302, 0.4272], ["Si", 0.7342, 0.7212, 0.4298], ["Si", 0.1144, 0.3834, 0.3773], ["Si", 0.3715, 0.1313, 0.3852], ["Si", 0.1191, 0.8753, 0.3866], ["Si", 0.3677, 0.635, 0.3873], ["Si", 0.6223, 0.3848, 0.3851], ["Si", 0.8725, 0.138, 0.3838], ["Si", 0.6277, 0.8739, 0.3877], ["Si", 0.8723, 0.6247, 0.3827], ["Si", 0.9959, 0.2512, 0.3383], ["Si", 0.2505, 0.9975, 0.3428], ["Si", 0.998, 0.7521, 0.3414], ["Si", 0.2547, 0.5043, 0.3408], ["Si", 0.4993, 0.2536, 0.3419], ["Si", 0.7505, 0.0003, 0.3428], ["Si", 0.4983, 0.7544, 0.3431], ["Si", 0.7502, 0.4998, 0.3406], ["Si", 0.125, 0.125, 0.298], ["Si", 0.375, 0.375, 0.298], ["Si", 0.125, 0.625, 0.298], ["Si", 0.375, 0.875, 0.298], ["Si", 0.625, 0.125, 0.298], ["Si", 0.875, 0.375, 0.298], ["Si", 0.625, 0.625, 0.298], ["Si", 0.875, 0.875, 0.298], ["Si", 0.0, 0.0, 0.2554], ["Si", 0.25, 0.25, 0.2554], ["Si", 0.0, 0.5, 0.2554], ["Si", 0.25, 0.75, 0.2554], ["Si", 0.5, 0.0, 0.2554], ["Si", 0.75, 0.25, 0.2554], ["Si", 0.5, 0.5, 0.2554], ["Si", 0.75, 0.75, 0.2554], ["Si", 0.125, 0.375, 0.2129], ["Si", 0.375, 0.125, 0.2129], ["Si", 0.125, 0.875, 0.2129], ["Si", 0.375, 0.625, 0.2129], ["Si", 0.625, 0.375, 0.2129], ["Si", 0.875, 0.125, 0.2129], ["Si", 0.625, 0.875, 0.2129], ["Si", 0.875, 0.625, 0.2129], ["Si", 0.0, 0.25, 0.1703], ["Si", 0.25, 0.0, 0.1703], ["Si", 0.0, 0.75, 0.1703], ["Si", 0.25, 0.5, 0.1703], ["Si", 0.5, 0.25, 0.1703], ["Si", 0.75, 0.0, 0.1703], ["Si", 0.5, 0.75, 0.1703], ["Si", 0.75, 0.5, 0.1703], ["Si", 0.125, 0.125, 0.1277], ["Si", 0.375, 0.375, 0.1277], ["Si", 0.125, 0.625, 0.1277], ["Si", 0.375, 0.875, 0.1277], ["Si", 0.625, 0.125, 0.1277], ["Si", 0.875, 0.375, 0.1277], ["Si", 0.625, 0.625, 0.1277], ["Si", 0.875, 0.875, 0.1277], ["Si", 0.9973, 0.0006, 0.0855], ["Si", 0.2464, 0.2544, 0.0887], ["Si", 0.0001, 0.5015, 0.0843], ["Si", 0.2497, 0.7463, 0.0836], ["Si", 0.5036, 0.9988, 0.0862], ["Si", 0.7498, 0.2486, 0.083], ["Si", 0.4995, 0.4977, 0.0834], ["Si", 0.7486, 0.7536, 0.086], ["Si", 0.1269, 0.3719, 0.044], ["Si", 0.3724, 0.1294, 0.0502], ["Si", 0.1172, 0.8711, 0.0434], ["Si", 0.3753, 0.6238, 0.039], ["Si", 0.6189, 0.3649, 0.039], ["Si", 0.8758, 0.1215, 0.0406], ["Si", 0.6391, 0.89, 0.0431], ["Si", 0.8741, 0.6302, 0.0435], ["Si", 0.0337, 0.2214, 0.0019], ["Si", 0.2374, 0.0177, 0.0104], ["Si", 0.9697, 0.7761, 0.9988], ["Si", 0.2691, 0.465, 0.9996], ["Si", 0.4659, 0.2487, 0.9987], ["Si", 0.7741, 0.9947, 0.9874], ["Si", 0.531, 0.7447, 0.0046], ["Si", 0.7275, 0.5232, 0.0046], ["O", 0.6431, 0.306, 0.916], ["Ta", 0.6483, 0.8702, 0.7612], ["O", 0.4058, 0.2437, 0.5139], ["O", 0.1192, 0.1011, 0.7408], ["Al", 0.3203, 0.6946, 0.7349], ["O", 0.737, 0.947, 0.6241], ["O", 0.1961, 0.3307, 0.7018], ["O", 0.013, 0.8677, 0.7721], ["O", 0.6999, 0.516, 0.7586], ["O", 0.7883, 0.9278, 0.5351], ["O", 0.9369, 0.5855, 0.7122], ["O", 0.1452, 0.8135, 0.8948], ["O", 0.7476, 0.0014, 0.7712], ["Ta", 0.5641, 0.2516, 0.6778], ["Ta", 0.4184, 0.8132, 0.8246], ["O", 0.3313, 0.476, 0.6224], ["Ta", 0.4345, 0.0686, 0.5272], ["O", 0.7977, 0.7936, 0.7285], ["Ta", 0.4383, 0.6746, 0.9092], ["O", 0.5412, 0.056, 0.8869], ["O", 0.2262, 0.6894, 0.5638], ["Ta", 0.4574, 0.974, 0.9343], ["O", 0.4439, 0.4703, 0.4676], ["O", 0.1912, 0.5034, 0.958], ["O", 0.9174, 0.6193, 0.8031], ["O", 0.6939, 0.7292, 0.661], ["O", 0.0711, 0.5538, 0.8807], ["Ta", 0.6695, 0.137, 0.9144], ["O", 0.9347, 0.43, 0.458], ["O", 0.8618, 0.4628, 0.645], ["Ta", 0.2105, 0.5295, 0.5844], ["Ta", 0.1668, 0.972, 0.8765], ["Ta", 0.1515, 0.945, 0.7698], ["O", 0.3023, 0.6146, 0.8801], ["O", 0.6225, 0.6259, 0.444], ["O", 0.9454, 0.9872, 0.4662], ["O", 0.2485, 0.5521, 0.7407], ["O", 0.5249, 0.6501, 0.6112], ["O", 0.6694, 0.202, 0.7262], ["Ta", 0.0987, 0.2021, 0.6879], ["Ta", 0.5726, 0.5563, 0.8016], ["Ta", 0.8627, 0.3088, 0.6213], ["O", 0.2217, 0.2995, 0.7849], ["O", 0.4724, 0.1271, 0.6576], ["O", 0.1305, 0.059, 0.822], ["Ta", 0.323, 0.0227, 0.624], ["O", 0.9924, 0.3919, 0.8072], ["Al", 0.894, 0.8713, 0.4976], ["O", 0.6369, 0.4602, 0.8426], ["O", 0.6103, 0.1539, 0.5393], ["O", 0.8643, 0.0057, 0.6959], ["O", 0.9961, 0.2729, 0.9552], ["O", 0.3021, 0.0346, 0.9025], ["O", 0.5148, 0.672, 0.8484], ["O", 0.6779, 0.72, 0.7905], ["O", 0.2498, 0.8381, 0.7368], ["O", 0.7463, 0.2868, 0.4792], ["O", 0.52, 0.9277, 0.8006], ["O", 0.2561, 0.8766, 0.822], ["O", 0.868, 0.3709, 0.8848], ["Ta", 0.1949, 0.8407, 0.5348], ["O", 0.1129, 0.6104, 0.442], ["O", 0.5678, 0.8707, 0.7102], ["O", 0.6068, 0.4068, 0.5566], ["O", 0.0633, 0.2453, 0.864], ["O", 0.4184, 0.6693, 0.6924], ["O", 0.6328, 0.136, 0.4331], ["Ta", 0.7046, 0.4683, 0.9035], ["O", 0.9384, 0.2424, 0.7105], ["Ta", 0.0656, 0.2329, 0.8048], ["Ta", 0.4943, 0.4886, 0.5963], ["O", 0.1217, 0.1292, 0.4375], ["O", 0.389, 0.5091, 0.548], ["O", 0.4297, 0.8467, 0.8861], ["O", 0.8191, 0.112, 0.9511], ["O", 0.808, 0.592, 0.8782], ["O", 0.0375, 0.7063, 0.9603], ["Ta", 0.1638, 0.6469, 0.9235], ["O", 0.4933, 0.1533, 0.9593], ["O", 0.2042, 0.0832, 0.6617], ["O", 0.7964, 0.1414, 0.8745], ["O", 0.1399, 0.1175, 0.9906], ["O", 0.0189, 0.2425, 0.6347], ["O", 0.5327, 0.9554, 0.5615], ["O", 0.2412, 0.7746, 0.4805], ["Ta", 0.8302, 0.6317, 0.7538], ["O", 0.2232, 0.9188, 0.5922], ["O", 0.8513, 0.3785, 0.5659], ["O", 0.8084, 0.7648, 0.4706], ["O", 0.55, 0.3912, 0.6411], ["O", 0.4841, 0.0067, 0.4742], ["O", 0.3371, 0.9596, 0.9772], ["O", 0.6459, 0.9884, 0.9545], ["O", 0.3621, 0.1297, 0.5821], ["Ta", 0.5208, 0.7607, 0.6598], ["O", 0.4254, 0.701, 0.7783], ["O", 0.9133, 0.1671, 0.7866], ["O", 0.7281, 0.2378, 0.6491], ["O", 0.5118, 0.7984, 0.9551], ["O", 0.4317, 0.8902, 0.6389], ["O", 0.4417, 0.4562, 0.7851], ["Ta", 0.3135, 0.3956, 0.7467], ["O", 0.774, 0.485, 0.9579], ["Ta", 0.8167, 0.8521, 0.6679], ["Ta", 0.7237, 0.2944, 0.5365], ["Ta", 0.8231, 0.1314, 0.7358], ["O", 0.233, 0.328, 0.461], ["O", 0.8021, 0.1646, 0.5753], ["Ta", 0.9392, 0.5058, 0.8503], ["O", 0.0289, 0.8412, 0.5284], ["O", 0.3112, 0.7011, 0.9508], ["O", 0.9398, 0.7523, 0.6495], ["O", 0.3709, 0.3604, 0.9854], ["O", 0.032, 0.0448, 0.9042], ["O", 0.0847, 0.5496, 0.6232], ["O", 0.8704, 0.8789, 0.9809], ["Al", 0.9605, 0.5867, 0.6565], ["Ta", 0.3308, 0.3897, 0.5038], ["O", 0.5533, 0.5493, 0.9201], ["Ta", 0.9428, 0.1992, 0.9045], ["Ta", 0.6979, 0.0154, 0.5708], ["O", 0.1829, 0.4145, 0.5414], ["O", 0.4437, 0.3253, 0.7149], ["O", 0.2827, 0.9881, 0.5192], ["O", 0.6277, 0.6328, 0.9974]]}, "structure_after_r2scan": {"lattice_angstrom": [[10.88, 0.0, 0.0], [0.0, 10.88, 0.0], [0.0, 0.0, 31.945]], "sites_fractional": [["Si", 0.0112, 0.0293, 0.4244], ["Si", 0.2115, 0.2328, 0.4181], ["Si", 0.0089, 0.5072, 0.4253], ["Si", 0.2135, 0.7208, 0.4285], ["Si", 0.529, 0.0259, 0.4232], ["Si", 0.732, 0.2418, 0.426], ["Si", 0.5195, 0.5315, 0.4241], ["Si", 0.738, 0.7203, 0.4267], ["Si", 0.1173, 0.3804, 0.378], ["Si", 0.3734, 0.1261, 0.3845], ["Si", 0.1172, 0.8741, 0.3863], ["Si", 0.3701, 0.6333, 0.3848], ["Si", 0.6242, 0.3828, 0.3843], ["Si", 0.8743, 0.1362, 0.3827], ["Si", 0.6313, 0.8718, 0.3858], ["Si", 0.8753, 0.6211, 0.3822], ["Si", 0.9977, 0.2517, 0.338], ["Si", 0.2489, 0.9961, 0.3422], ["Si", 0.9974, 0.7507, 0.3408], ["Si", 0.2537, 0.5019, 0.3401], ["Si", 0.4992, 0.2522, 0.3415], ["Si", 0.7514, 0.0007, 0.3416], ["Si", 0.5002, 0.7541, 0.3416], ["Si", 0.7512, 0.4996, 0.3399], ["Si", 0.125, 0.125, 0.298], ["Si", 0.375, 0.375, 0.298], ["Si", 0.125, 0.625, 0.298], ["Si", 0.375, 0.875, 0.298], ["Si", 0.625, 0.125, 0.298], ["Si", 0.875, 0.375, 0.298], ["Si", 0.625, 0.625, 0.298], ["Si", 0.875, 0.875, 0.298], ["Si", 0.0, 0.0, 0.2554], ["Si", 0.25, 0.25, 0.2554], ["Si", 0.0, 0.5, 0.2554], ["Si", 0.25, 0.75, 0.2554], ["Si", 0.5, 0.0, 0.2554], ["Si", 0.75, 0.25, 0.2554], ["Si", 0.5, 0.5, 0.2554], ["Si", 0.75, 0.75, 0.2554], ["Si", 0.125, 0.375, 0.2129], ["Si", 0.375, 0.125, 0.2129], ["Si", 0.125, 0.875, 0.2129], ["Si", 0.375, 0.625, 0.2129], ["Si", 0.625, 0.375, 0.2129], ["Si", 0.875, 0.125, 0.2129], ["Si", 0.625, 0.875, 0.2129], ["Si", 0.875, 0.625, 0.2129], ["Si", 0.0, 0.25, 0.1703], ["Si", 0.25, 0.0, 0.1703], ["Si", 0.0, 0.75, 0.1703], ["Si", 0.25, 0.5, 0.1703], ["Si", 0.5, 0.25, 0.1703], ["Si", 0.75, 0.0, 0.1703], ["Si", 0.5, 0.75, 0.1703], ["Si", 0.75, 0.5, 0.1703], ["Si", 0.125, 0.125, 0.1277], ["Si", 0.375, 0.375, 0.1277], ["Si", 0.125, 0.625, 0.1277], ["Si", 0.375, 0.875, 0.1277], ["Si", 0.625, 0.125, 0.1277], ["Si", 0.875, 0.375, 0.1277], ["Si", 0.625, 0.625, 0.1277], ["Si", 0.875, 0.875, 0.1277], ["Si", 0.9995, 0.9985, 0.0853], ["Si", 0.2487, 0.2522, 0.0882], ["Si", 0.0028, 0.4992, 0.0844], ["Si", 0.2515, 0.744, 0.0832], ["Si", 0.5059, 0.9969, 0.0861], ["Si", 0.752, 0.2466, 0.0829], ["Si", 0.5008, 0.4953, 0.083], ["Si", 0.7518, 0.7504, 0.086], ["Si", 0.1292, 0.3705, 0.0431], ["Si", 0.3762, 0.1271, 0.0494], ["Si", 0.1203, 0.8691, 0.0426], ["Si", 0.3765, 0.6199, 0.0379], ["Si", 0.6215, 0.362, 0.0381], ["Si", 0.8776, 0.1194, 0.0399], ["Si", 0.6407, 0.8859, 0.0429], ["Si", 0.8789, 0.6275, 0.0431], ["Si", 0.0371, 0.2178, 0.0022], ["Si", 0.2397, 0.0168, 0.0098], ["Si", 0.9736, 0.7731, 0.9982], ["Si", 0.2732, 0.4595, 0.9985], ["Si", 0.4684, 0.2459, 0.9976], ["Si", 0.7756, 0.9857, 0.9905], ["Si", 0.535, 0.7387, 0.0053], ["Si", 0.7315, 0.5214, 0.0049], ["O", 0.6516, 0.2999, 0.9167], ["Ta", 0.6702, 0.8521, 0.7602], ["O", 0.4264, 0.2352, 0.5072], ["O", 0.132, 0.0506, 0.7301], ["Al", 0.3334, 0.6619, 0.7347], ["O", 0.7361, 0.9057, 0.6233], ["O", 0.2135, 0.2937, 0.6993], ["O", 0.022, 0.8416, 0.775], ["O", 0.7033, 0.4891, 0.7575], ["O", 0.7886, 0.9045, 0.5355], ["O", 0.9406, 0.5561, 0.7087], ["O", 0.1517, 0.806, 0.8919], ["O", 0.7718, 0.9806, 0.7714], ["Ta", 0.5872, 0.228, 0.6753], ["Ta", 0.4292, 0.7907, 0.824], ["O", 0.3504, 0.4693, 0.6217], ["Ta", 0.4411, 0.0633, 0.5231], ["O", 0.8192, 0.7706, 0.7291], ["Ta", 0.4466, 0.6684, 0.9097], ["O", 0.5515, 0.0455, 0.8865], ["O", 0.2388, 0.6766, 0.5575], ["Ta", 0.4636, 0.9679, 0.9347], ["O", 0.4475, 0.4717, 0.4652], ["O", 0.1958, 0.4975, 0.9561], ["O", 0.923, 0.5983, 0.8001], ["O", 0.7128, 0.689, 0.665], ["O", 0.0795, 0.5497, 0.8788], ["Ta", 0.6743, 0.1293, 0.9152], ["O", 0.9416, 0.4352, 0.4604], ["O", 0.8907, 0.4366, 0.6377], ["Ta", 0.2301, 0.5213, 0.5819], ["Ta", 0.1738, 0.9634, 0.8739], ["Ta", 0.161, 0.9149, 0.7685], ["O", 0.3114, 0.6168, 0.8782], ["O", 0.6245, 0.6273, 0.4415], ["O", 0.9405, 0.991, 0.4666], ["O", 0.2674, 0.5158, 0.7344], ["O", 0.549, 0.633, 0.6101], ["O", 0.6922, 0.1778, 0.7242], ["Ta", 0.1223, 0.1639, 0.6829], ["Ta", 0.5787, 0.5339, 0.801], ["Ta", 0.8877, 0.2784, 0.6176], ["O", 0.2332, 0.2714, 0.7833], ["O", 0.512, 0.1021, 0.6487], ["O", 0.1406, 0.0427, 0.8181], ["Ta", 0.358, 0.0029, 0.6169], ["O", 0.0041, 0.3801, 0.8072], ["Al", 0.8986, 0.866, 0.4959], ["O", 0.6433, 0.4425, 0.8427], ["O", 0.6252, 0.1255, 0.5337], ["O", 0.874, 0.9789, 0.6931], ["O", 0.9958, 0.2674, 0.955], ["O", 0.3118, 0.0226, 0.8986], ["O", 0.5291, 0.6554, 0.8479], ["O", 0.6852, 0.6945, 0.7866], ["O", 0.2538, 0.7996, 0.7368], ["O", 0.7529, 0.2792, 0.4768], ["O", 0.5326, 0.8985, 0.7966], ["O", 0.2699, 0.8611, 0.8204], ["O", 0.8786, 0.3614, 0.8845], ["Ta", 0.2065, 0.8326, 0.5292], ["O", 0.1179, 0.6097, 0.4395], ["O", 0.6017, 0.8579, 0.7071], ["O", 0.6271, 0.3809, 0.5584], ["O", 0.0753, 0.2309, 0.8653], ["O", 0.4442, 0.6483, 0.6948], ["O", 0.6313, 0.1319, 0.4321], ["Ta", 0.7129, 0.4605, 0.9045], ["O", 0.9587, 0.2103, 0.7042], ["Ta", 0.0774, 0.2235, 0.8073], ["Ta", 0.5122, 0.472, 0.5963], ["O", 0.1219, 0.1256, 0.4366], ["O", 0.4112, 0.4912, 0.5475], ["O", 0.4474, 0.8352, 0.8842], ["O", 0.8254, 0.1002, 0.9499], ["O", 0.8136, 0.5819, 0.8756], ["O", 0.0425, 0.7053, 0.9586], ["Ta", 0.1681, 0.6418, 0.9231], ["O", 0.4973, 0.1502, 0.9576], ["O", 0.2421, 0.0626, 0.6548], ["O", 0.8012, 0.1371, 0.8744], ["O", 0.1432, 0.1156, 0.9888], ["O", 0.0412, 0.2042, 0.6292], ["O", 0.523, 0.9482, 0.5647], ["O", 0.2551, 0.771, 0.4757], ["Ta", 0.8356, 0.6029, 0.7514], ["O", 0.2541, 0.9017, 0.5865], ["O", 0.8783, 0.3359, 0.5608], ["O", 0.816, 0.762, 0.4671], ["O", 0.5632, 0.3713, 0.6417], ["O", 0.4896, 0.9909, 0.4716], ["O", 0.3373, 0.9594, 0.9747], ["O", 0.6475, 0.9846, 0.9561], ["O", 0.3723, 0.1275, 0.5775], ["Ta", 0.5422, 0.7371, 0.6604], ["O", 0.4287, 0.6685, 0.78], ["O", 0.9364, 0.1525, 0.7832], ["O", 0.7502, 0.225, 0.6484], ["O", 0.5146, 0.7947, 0.9553], ["O", 0.4466, 0.8622, 0.6405], ["O", 0.4539, 0.4258, 0.7828], ["Ta", 0.3306, 0.3612, 0.7444], ["O", 0.7822, 0.482, 0.9579], ["Ta", 0.8268, 0.8224, 0.6676], ["Ta", 0.7361, 0.2689, 0.5342], ["Ta", 0.8453, 0.1077, 0.7333], ["O", 0.2428, 0.3181, 0.4595], ["O", 0.8017, 0.1359, 0.5775], ["Ta", 0.9465, 0.4945, 0.8506], ["O", 0.0401, 0.8358, 0.5238], ["O", 0.3159, 0.6957, 0.9497], ["O", 0.9533, 0.7297, 0.6476], ["O", 0.374, 0.3559, 0.9824], ["O", 0.0383, 0.0334, 0.9031], ["O", 0.1057, 0.5385, 0.6214], ["O", 0.8724, 0.8719, 0.9795], ["Al", 0.9768, 0.5646, 0.6538], ["Ta", 0.343, 0.3814, 0.5005], ["O", 0.5619, 0.5411, 0.9192], ["Ta", 0.9472, 0.1842, 0.906], ["Ta", 0.6978, 0.9905, 0.5715], ["O", 0.2002, 0.4055, 0.5398], ["O", 0.4586, 0.2846, 0.7135], ["O", 0.2868, 0.9864, 0.5148], ["O", 0.634, 0.631, 0.9943]]}, "definitions": "The barrier for holes is the channel's valence edge less the insulator's, and that for electrons is the insulator's conduction edge less the channel's. By our own rule, the glass's valence edge passes over one filled level for every 20 anions, which in oxides usually puts it 0.2 to 0.7 eV under the highest, and with nitrogen can put it further. Its conduction edge passes over up to as many empty levels that are spread over fewer than ten atoms.", "run_times": ["r²SCAN and HSE06 on the channel's crystal in our DFT code (8 atoms): 26 s on 16 vCPUs (Intel Xeon).", "melt, quench and vibrations of the glass with PET-MAD, 6 runs (102 atoms): 797 to 1,451 s each on 4 vCPUs (AMD EPYC, Intel Xeon).", "r²SCAN relaxation of the glass in our DFT code, 6 runs (102 atoms): 92 to 294 s each on 16 vCPUs (AMD EPYC).", "levels of the glass in our DFT code, once with HSE06 and twice with dielectric-dependent PBE0, 6 runs (102 atoms): 207 to 438 s each on 16 vCPUs (AMD EPYC, Intel Xeon).", "melt and quench of the insulator on the channel with PET-MAD, 10 runs (213 atoms): 457 to 1,401 s each on 16 vCPUs (AMD EPYC, Intel Xeon).", "r²SCAN relaxation of the stack in our DFT code, 10 runs (213 atoms): 95 to 152 s each on 16 vCPUs (AMD EPYC, Intel Xeon)."]}